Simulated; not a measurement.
{"formula": "TaNbSe4", "space_group": "C2/m", "property": "relaxed structure and formation energy", "method": {"name": "r²SCAN+rVV10", "program": "dft", "known_error": "On layered crystals in our tests, it missed measured formation enthalpies by 0.08 eV per atom and volumes by 1.9% on average. Its competing phases and elements may have used any of our builds. Put on one zero, their energies agreed within 0.13 meV per atom in nine of ten, but about one magnetic run in fifty ended in another state."}, "notes": ["A learned potential took the relaxation's first steps, and DFT finished it. No distortion of lower symmetry was looked for, except any that an order of spins or orbitals brings, so the crystal may be unstable against one.", "The values with spin–orbit coupling rest on a further run, with no atom moved. All the others leave it out.", "The hull is built from a list of measured and predicted phases of these elements, in the same method. Most of those were relaxed by a learned potential and then loosely by DFT, which in a few left the potential's cell as it was.", "In our tests the cohesive energies of 22 transition metals missed by 0.4 eV per atom on average, and a compound carries its elements' errors in proportion.", "The states at the Fermi level are averaged over about 0.1 eV.", "A label such as Se1 counts that element's sites, in the structure's order.", "The formation energy is relative to bcc Ta, bcc Nb and trigonal Se."], "structure": {"cell": {"a": 13.949, "b": 3.487, "c": 6.042, "beta": 115.66}, "sites": [["Ta", "2a", 0, 0, 0], ["Nb", "2d", 0, 0.5, 0.5], ["Se", "4i", 0.1307, 0, 0.462], ["Se", "4i", 0.3697, 0, 0.0345]], "relaxed_in": "r²SCAN+rVV10", "before_relaxation": {"source": "a calculated one from the Alexandria database", "space_group": "C2/m", "cell": {"a": 14.703, "b": 3.482, "c": 6.034, "beta": 113.9}, "sites": [["Ta", "2a", 0, 0, 0], ["Nb", "2d", 0, 0.5, 0.5], ["Se", "4i", 0.1249, 0, 0.4548], ["Se", "4i", 0.3755, 0, 0.0417]]}}, "values": {"formation_energy_eV_per_atom": -0.939, "energy_above_hull_meV_per_atom": 36, "cohesive_energy_eV_per_atom": 5.26, "band_gap_eV": 0.0, "states_at_fermi_level_per_eV_per_atom": 0.58, "unenhanced_sommerfeld_coefficient_mJ_per_K2_per_mol_of_atoms": 1.37, "density_g_per_cm3": 7.39, "volume_Å3_per_atom": 22.07, "magnetic_order": "none", "formation_energy_with_spin_orbit_eV_per_atom": -0.937, "band_gap_with_spin_orbit_eV": 0.0, "states_at_fermi_level_with_spin_orbit_per_eV_per_atom": 0.59, "dimensions_of_bonding": 2, "is_polar": false, "nearest_neighbours_Å": {"Ta–Se": 2.59, "Nb–Se": 2.6}, "neighbours": {"Ta": "6 Se at 2.59 Å, 2 Ta at 3.49 Å and 4 Nb at 3.49 Å [TaSe₆ octahedron, angles 84 to 96°]", "Nb": "6 Se at 2.60 Å, 2 Nb at 3.49 Å and 4 Ta at 3.49 Å [NbSe₆ octahedron, angles 84 to 96°]", "Se1": "1 Ta at 2.59 Å and 2 Nb at 2.60 Å", "Se2": "2 Ta at 2.59 Å and 1 Nb at 2.60 Å"}, "lowest_mixture_of_other_formulas": [{"formula": "TaNb3Se8", "space_group": "Pm", "share_of_atoms": 0.667, "formation_energy_eV_per_atom": -0.993, "structure_is_by_analogy": true}, {"formula": "TaSe2", "space_group": "P6_3/mmc", "share_of_atoms": 0.333, "formation_energy_eV_per_atom": -0.938, "structure_is_from": "the Materials Project"}], "energy_above_that_mixture_meV_per_atom": 36}, "notes_on_the_results": {"notes": ["Through its 6 Se, Ta shares edges with 2 Ta and 4 Nb. Through its 6 Se, Nb shares edges with 4 Ta and 2 Nb.", "The strongest bonds, judged by their lengths, form layers, and the shortest contact between those is Se–Se at 3.61 Å.", "Another structure of this formula, one built by analogy with a form of TaWSe₄, in space group P-6m2, lies 35 meV per atom below the crystal. That structure has a formation energy of −0.973 eV per atom and 22.3 Å³ per atom, and is listed with 6 atoms in its primitive cell. On its own mesh of k-points, that structure's gap is zero in r²SCAN+rVV10 (a full calculation may find another magnetic order, and a gap that differs by about 1 eV).", "No lower state came from starting with parallel or opposed spins. The first, coarse run had moments, which died in the relaxation."]}, "run_times": {"relaxation_and_ground_state": ["The learned potential PET-MAD, first guess at the structure, which DFT may not use (6 atoms): 10 s on 4 vCPUs (AMD EPYC).", "r²SCAN+rVV10 single point, 6 runs (6 atoms): from 10 s (288 k-points, light settings) to 32 s (240 k-points, spin-polarised, light settings) on 4 vCPUs (AMD EPYC), summing to 1.9 min.", "r²SCAN+rVV10 single point, 4 runs (12 atoms, spin-polarised, light settings): from 12 s (120 k-points) to 19 s (144 k-points) on 16 vCPUs (AMD EPYC), summing to 59 s.", "r²SCAN+rVV10 relaxation, 3 runs (6 atoms): from 18 s (640 k-points, 6 steps) to 42 s (288 k-points, spin-polarised, 9 steps) on 16 vCPUs (AMD EPYC), summing to 92 s.", "r²SCAN+rVV10 single point with band energies (6 atoms, 384 k-points, bands at 468 k-points): 16 s on 16 vCPUs (AMD EPYC).", "r²SCAN+rVV10 single point with density of states (6 atoms, 135 k-points, 1,080-point k-mesh for the density of states): 10 s on 16 vCPUs (AMD EPYC).", "r²SCAN+rVV10+SOC single point with density of states (6 atoms, 135 k-points, 1,080-point k-mesh for the density of states): 20 s on 16 vCPUs (AMD EPYC).", "Together these used 61 vCPU-minutes."]}}